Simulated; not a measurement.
{"formula": "Y5Rh4Pt", "space_group": "P4/mmm", "property": "optical response and colour of a metal", "method": {"name": "r²SCAN", "program": "dft", "known_error": "In our tests on 21 metals, its reflectance near 633 nm missed the measured one by 4 percentage points in the median, but by 19 to 28 in copper, TiN and AuAl₂, and in an earlier test by 38 in VN."}, "notes": ["The spectrum is that of independent particles, without local fields or spin–orbit coupling. The free electrons' damping isn't calculated, but taken as 0.1 eV. The transitions between bands are smeared by 0.1 eV, and their lifetimes, which would smooth peaks and dips, are left out.", "A reflectance is a flat surface's at normal incidence, and the colour is that of its mirror reflection in daylight. They and ε are means over polarisations. The film is free-standing and has that mean ε, and the sunlight is AM1.5G. The sphere is far smaller than the wavelength, and a value for a range is a mean over photon energy. The dip is the lowest clear local minimum from 390 to 750 nm, and its place is only rough.", "The lowest plasmon is taken as the first energy at which ε₁ rises through zero with an ε₂ under 2, or under 5 if that zero is sharp. The strongest peak of energy loss can lie far higher. Over 8 eV ε₁ often grazes zero, so the plasmon can be many eV wide, and another zero could have counted. Its energy hasn't been tested against measurement."], "structure": {"cell": {"a": 3.421, "c": 17.235}, "sites": [["Y", "1a", 0, 0, 0], ["Y", "2g", 0, 0, 0.199], ["Y", "2g", 0, 0, 0.3979], ["Rh", "2h", 0.5, 0.5, 0.0997], ["Rh", "2h", 0.5, 0.5, 0.299], ["Pt", "1d", 0.5, 0.5, 0.5]], "relaxed_in": "r²SCAN", "starting_structure": "a calculated one from the Alexandria database"}, "values": {"unscreened_plasma_energy_of_free_electrons_eV": 4.6, "least_unscreened_plasma_energy_over_polarisations_eV": 4.16, "polarisation_of_plasmon_and_onset": "along c", "lowest_plasmon_eV": 11.41, "interband_onset_eV": null, "reflectance_percent": {"450 nm": 34, "550 nm": 47, "633 nm": 55, "650 nm": 57}, "permittivity_at_633_nm": {"ε1": -4.9, "ε2": 9.4}, "dip_in_reflectance": {"wavelength_nm": 430, "reflectance_percent": 34}, "interband_ε2": {"0.5 eV": 80, "0.75 eV": 43, "1 eV": 27, "1.25 eV": 19, "1.5 eV": 14, "2 eV": 9.1, "3 eV": 8.3, "5 eV": 8.8}, "plasmonic_quality_−ε1/ε2_at_633_nm": 0.52, "colour_CIELAB": {"L*": 74, "a*": 5, "b*": 14, "C*": 15}, "sunlight_absorbed_by_an_opaque_piece_percent": 39, "daylight_through_a_10_nm_film_percent": 46, "width_of_hyperbolic_range_eV": 0.0, "absorption_of_a_small_sphere_in_water_um2_per_um3": {"400 to 700 nm": 25, "700 to 1350 nm": 6.0}, "mean_interband_ε2_from_800_to_2500_nm": 32}, "ground_state": {"method": "r²SCAN", "program": "dft", "energy_above_hull_meV_per_atom": 17, "magnetic_order": "none"}, "notes_on_the_results": {"notes": ["The free electrons' plasma energy is 4.60 eV (4.2 across c and 5.4 along c). The plasmon is given for light polarised along c, where the crystal conducts best. That polarisation's ε₁ first rises through zero at 2.42 eV, but with an ε₂ of 5.4 that is too damped to count as a plasmon. The lowest zero that is sharp, or has little loss, is the plasmon at 11.41 eV.", "Up to 8 eV, the mean ε₂ of the transitions between bands has a local peak of 12 at 4.5 eV. For light polarised along c, the ε₂ of the transitions between bands is already over 1 at 0.3 eV, the lowest energy that is looked at, so no onset is given. A clear window, in which it stays under 1 just above the plasmon, is looked for only where the plasmon lies under 5 eV.", "At 633 nm, depending on the polarisation, it reflects 54% across c and 57% along c, a contrast of 3 points.", "Between 0.5 and 5 eV, a small sphere of it in water absorbs with its most prominent peak at 2.33 eV, where its cross-section for each volume is 33 μm² per μm³ and ε is −2.0 + 5.6i for the polarisation that absorbs most. By 5 eV that cross-section has risen further, to 56. The sphere's plasmon needs ε₁ near −3.5 and a small ε₂.", "From 5.29 eV to 5.54 eV, ε₁ is negative for one polarisation and positive for another. But to count as hyperbolic it has to be larger in size than ε₂ in both, and no such range is 0.05 eV wide. Within that stretch it comes nearest at 5.44 eV, where ε is −0.38 + 9.4i across c and 0.38 + 9.6i along c."]}, "run_times": {"this_property": ["r²SCAN single point with independent-particle optics (10 atoms, 324 k-points, 162-point k-mesh for the optics, 183 bands, k·p interpolation between the k-points): 1.9 min on 4 vCPUs (AMD EPYC)."]}}